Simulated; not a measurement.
{"formula": "Ba2Ga5Al3", "space_group": "Ibam", "property": "optical response and colour of a metal", "method": {"name": "r²SCAN", "program": "dft", "known_error": "In our tests on 21 metals, its reflectance near 633 nm missed the measured one by 4 percentage points in the median, but by 19 to 28 in copper, TiN and AuAl₂, and in an earlier test by 38 in VN."}, "notes": ["The spectrum is that of independent particles, without local fields or spin–orbit coupling. The free electrons' damping isn't calculated, but taken as 0.1 eV. The transitions between bands are smeared by 0.1 eV, and their lifetimes, which would smooth peaks and dips, are left out.", "A reflectance is a flat surface's at normal incidence, and the colour is that of its mirror reflection in daylight. They and ε are means over polarisations. The film is free-standing and has that mean ε, and the sunlight is AM1.5G. The sphere is far smaller than the wavelength, and a value for a range is a mean over photon energy. The dip is the lowest clear local minimum from 390 to 750 nm, and its place is only rough.", "The lowest plasmon is taken as the first energy at which ε₁ rises through zero with an ε₂ under 2, or under 5 if that zero is sharp. The strongest peak of energy loss can lie far higher. Over 8 eV ε₁ often grazes zero, so the plasmon can be many eV wide, and another zero could have counted. Its energy hasn't been tested against measurement."], "values": {"unscreened_plasma_energy_of_free_electrons_eV": 3.94, "least_unscreened_plasma_energy_over_polarisations_eV": 2.4, "polarisation_of_plasmon_and_onset": "along c", "lowest_plasmon_eV": 12.02, "interband_onset_eV": null, "reflectance_percent": {"450 nm": 63, "550 nm": 59, "633 nm": 57, "650 nm": 57}, "permittivity_at_633_nm": {"ε1": 4.3, "ε2": 28}, "dip_in_reflectance": {"wavelength_nm": 740, "reflectance_percent": 56}, "interband_ε2": {"0.5 eV": 49, "0.75 eV": 31, "1 eV": 23, "1.25 eV": 24, "1.5 eV": 26, "2 eV": 28, "3 eV": 19, "5 eV": 4.8}, "colour_CIELAB": {"L*": 82, "a*": -1, "b*": -3, "C*": 3}, "sunlight_absorbed_by_an_opaque_piece_percent": 39, "daylight_through_a_10_nm_film_percent": 15, "width_of_hyperbolic_range_eV": 0.0, "absorption_of_a_small_sphere_in_water_um2_per_um3": {"400 to 700 nm": 10, "700 to 1350 nm": 4.6}, "mean_interband_ε2_from_800_to_2500_nm": 29}, "structure": {"cell": {"a": 10.916, "b": 12.901, "c": 6.44}, "sites": [["Ba", "8j", 0.2427, 0.1262, 0], ["Ga", "4a", 0, 0, 0.25], ["Ga", "8g", 0, 0.2611, 0.25], ["Ga", "8j", 0.1354, 0.3794, 0], ["Al", "4b", 0.5, 0, 0.25], ["Al", "8j", 0.1227, 0.8715, 0]], "relaxed_in": "r²SCAN", "starting_structure": "a calculated one from the Alexandria database"}, "ground_state": {"method": "r²SCAN", "program": "dft", "energy_above_hull_meV_per_atom": 16, "magnetic_order": "none"}, "notes_on_the_results": {"notes": ["The free electrons' plasma energy is 3.94 eV (2.4 along a, 4.4 along b and 4.6 along c). The plasmon is given for light polarised along c, where the crystal conducts best. That polarisation's ε₁ first rises through zero at 1.45 eV, but with an ε₂ of 24 that is too damped to count as a plasmon. The lowest zero that is sharp, or has little loss, is the plasmon at 12.02 eV.", "Up to 8 eV, the mean ε₂ of the transitions between bands has a local peak of 29 at 2.1 eV. For light polarised along c, the ε₂ of the transitions between bands is already over 1 at 0.3 eV, the lowest energy that is looked at, so no onset is given. A clear window, in which it stays under 1 just above the plasmon, is looked for only where the plasmon lies under 5 eV.", "The absorption of a small sphere of it in water has no strong, clear peak between 0.5 and 5 eV, but rises to 93 μm² per μm³ by 5 eV. The sphere's plasmon needs ε₁ near −3.5 and a small ε₂.", "From 0.52 eV to 1.44 eV, ε₁ is negative for one polarisation and positive for another, and that is the widest of several such stretches. But to count as hyperbolic it has to be larger in size than ε₂ in both, and no such range is 0.05 eV wide. Within that stretch it comes nearest at 0.78 eV, where ε is 14 + 16i along a, −30 + 41i along b and −37 + 43i along c."]}, "run_times": {"this_property": ["r²SCAN single point with independent-particle optics (20 atoms, 144 k-points, 242 bands, k·p interpolation between the k-points): 69 s on 16 vCPUs (AMD EPYC)."]}}